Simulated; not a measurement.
{"formula": "Ba3SrIrO6", "space_group": "R-3c", "property": "lattice thermal conductivity", "of": {"temperature_K": 300}, "method": {"name": "the phonons' Boltzmann equation with three-phonon, four-phonon and isotope scattering but none by spins, and wave-like tunnelling between branches, on forces from r²SCAN", "program": "The DFT code, phono3py 4.13 and FourPhonon 1.3, with our own scripts for the force constants", "known_error": "Our test against measurement left out runs that failed such a check."}, "notes": ["Ba and Sr are ordered here on sites with like surroundings, over which a real sample may mix them at random. The conductivity is the ordered model's. Scattering by disorder is left out, so the disordered alloy's may be several times lower, above all where it mixes unlike masses.", "Wavevectors q are in the reciprocal axes of the conventional cell.", "The values leave out spin–orbit coupling.", "The remaining notes are on the crystal's structure and ground state.", "The magnetic orders were compared without spin–orbit coupling, which is strong on Ir, and can change which is lowest.", "r²SCAN can choose the wrong magnetic order, or give one to a crystal that really has none."], "caution": "Some of these results are doubtful; see the notes after them.", "values": {"conductivity_W_per_m_K": null}, "structure": {"cell": {"a": 10.271, "c": 12.127}, "sites": [["Ba", "18e", 0.3638, 0, 0.25], ["Sr", "6a", 0, 0, 0.25], ["Ir", "6b", 0, 0, 0], ["O", "36f", 0.0198, 0.1721, 0.4]], "relaxed_in": "r²SCAN", "starting_structure": "a guess, made by putting other elements into another crystal's structure, and relaxing or resizing it with learned potentials"}, "ground_state": {"method": "r²SCAN", "program": "dft", "energy_above_hull_meV_per_atom": 0, "magnetic_order": "ferromagnetic", "kind_of_order_is_decided_in_this_method": false}, "notes_on_the_results": {"notes": ["The conductivity isn't settled, since the fitted force constants miss the cubic forces by 37.6%, where the limit is 25%. That is a failure of the fit, which in a magnet or a metal can come of the electrons changing their state as the atoms move.", "The solution itself came to 2.94 W/(m K), as a mean over directions. That and the figures below may be far off, and count as no values. The force constants were fitted to the forces in 62 randomly displaced supercells, without the long-range forces of Born charges, for which the crystal's gap in r²SCAN is too narrow.", "By direction, the solution came to 2.58 W/(m K) in the plane of a and b, and 3.66 along c.", "The forces are those of the ferromagnetic state that was calculated, at 0 K. Its spins then have less symmetry than the crystal, so the fit averages the force constants over their domains, and misses the harmonic forces by 9.8%. Heat that the spins carry is left out, and so is their scattering of phonons. That scattering would lower the lattice's part, above all where the spins are disordered. In our test at 300 K, MnF₂, MnO and MnTe, and NiO and Fe₂O₃ with a U, came out at 0.7 to 1.4 times their measured conductivities, but Cr₂O₃ at 3.4 times.", "The heat capacity is 2.16 MJ/(m³ K). In displacements as large as classical thermal motion's, the cubic forces are 17% of the harmonic ones. The strongest bonds set that figure, which says little of a loosely held atom. Over all the modes, most of which carry little heat, the phonons' widths are on average 3.4% of their frequencies. Four-phonon collisions make 4% of the scattering of those that carry the heat.", "Half of the heat is carried by phonons below 57 cm⁻¹, and nine tenths below 145, in a spectrum that reaches 548. Half is carried by free paths of over 15 nm, in modes that hold 1.7% of the heat capacity. Half is carried by phonons that are faster than 2.2 km/s, and half by those that live longer than 6.7 ps. These medians follow whichever modes still carry the heat, so more scattering can raise them.", "By frequency, in steps of 25 cm⁻¹ from zero, the shares of the heat are 12, 30, 24, 11, 10, 5, 0, 1, 1 and 0%, with 5% above 250. By branch, counted from the lowest at each wavevector, the first 6 carry 15, 21, 24, 5, 2 and 3%, and the other 60 together 29%.", "These are the 8 modes with the largest shares of the heat on this mesh of 375 wavevectors, each with its number of equivalent wavevectors, its frequency, speed and lifetime, and their joint share: branch 3 at q = (1/5, 0, 0), ×6, 33 cm⁻¹, 4.2 km/s, 21 ps, 5.2%; branch 3 at q = (0, 0, 1/5), ×2, 28 cm⁻¹, 4.9 km/s, 47 ps, 3.8%; branch 3 at q = (0, 1/5, 1/5), ×6, 42 cm⁻¹, 4.3 km/s, 14 ps, 2.9%; branch 2 at q = (1/5, 0, 1/5), ×6, 25 cm⁻¹, 2.7 km/s, 28 ps, 2.3%; branch 2 at q = (1/5, 0, 0), ×6, 20 cm⁻¹, 2.6 km/s, 24 ps, 2.3%; branch 3 at q = (1/5, 0, 1/5), ×6, 40 cm⁻¹, 4.2 km/s, 10 ps, 2.0%; branch 2 at q = (0, 1/5, 1/5), ×6, 25 cm⁻¹, 2.6 km/s, 27 ps, 2.0%; branch 3 at q = (1/5, 1/5, 1/5), ×12, 60 cm⁻¹, 3.7 km/s, 6.7 ps, 1.6%. The modes nearest Γ also stand for the longer waves that the mesh misses, so their shares, and those of the lowest frequencies, depend on the mesh.", "It would be 3% higher without four-phonon scattering, the same with one isotope of each element, and 1% lower by relaxation times, which treat every collision as resisting the flow. Tunnelling between modes gives 14% of it, or 0.40 W/(m K), which is left out of the shares of the heat above. Our own correction for the longest sound waves, which phono3py's mesh samples poorly, gives 9% of the conductivity. In grains of 100 nm, whose walls scatter every phonon, it is 2.40 W/(m K), or 82% as much. That includes 0.40 W/(m K) of tunnelling, which was calculated again with the walls' scattering added to the modes' widths. Of the heat in those grains, tunnelling aside, half is carried below 64 cm⁻¹ and nine tenths below 191, and the lowest three branches carry 53%. With tunnelling, the conductivity within such a grain is 2.10 W/(m K) along a, 2.10 along b and 2.99 along c. Tunnelling isn't calculated again for the mean values without four-phonon scattering and with one isotope of each element, but is held at 0.40 W/(m K).", "By the fitted force constants, the lowest optical mode at Γ is 75 cm⁻¹, moving the atoms mostly perpendicular to c, with 68% of its kinetic energy on Ba and 25% on Sr; and the lowest mode of the waves that double the cell, at q = (1/2, 0, 1/2), is 49 cm⁻¹, moving the atoms mostly perpendicular to c, with 58% of its kinetic energy on Ba, 18% on Ir, 13% on Sr and 10% on O. A mode can be low because its atoms are heavy, so these shares needn't show which atom is held most loosely.", "A separate calculation of its harmonic spectrum, by frozen waves, found no imaginary mode at its own wavevectors.", "The remaining notes are on the crystal's structure and ground state.", "The magnetic order is undecided, since the lowest states are too close to rank with confidence.", "A distortion to a lower symmetry strains the crystal by up to 0.7% and shifts atoms by up to 0.04 Å, which is averaged out in the structure that is given.", "Without a U, the gap in r²SCAN of a compound with moments on an open d shell can be several times too narrow."]}, "run_times": {"this_property": ["Drawing of randomly displaced supercells: 2 s on 4 vCPUs (Intel Xeon).", "r²SCAN single point, 68 runs (spin-polarised): from 77 s (66 atoms, 18 k-points) to 14 min (110 atoms, 36 k-points) on 16 vCPUs (AMD EPYC), summing to 4.5 h.", "phono3py and FourPhonon, phonon Boltzmann transport with three-phonon scattering and randomly sampled four-phonon processes, after a fit of force constants to given forces (22 atoms, 375 three-phonon q-points): 4.3 min on 16 vCPUs (AMD EPYC).", "Together these used 73 vCPU-hours."]}}